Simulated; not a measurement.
{"formula": "Sr2NiIrO6", "space_group": "P1", "property": "lattice thermal conductivity", "of": {"temperature_K": 300}, "method": {"name": "harmonic phonons by finite displacements in r²SCAN+U", "program": "Our DFT code for the forces and phonopy 4.13 for the interpolation, with our own scripts for the force constants and sums", "known_error": "In our tests of r²SCAN, 11 of 136 crystals with a measured structure had an imaginary mode, and in 7 crystals whose lowest mode was at 20i to 73i cm⁻¹, VASP's lay within 9 cm⁻¹ of it."}, "notes": ["Wavevectors q are in the reciprocal axes of the conventional cell.", "The values leave out spin–orbit coupling.", "The remaining notes are on the crystal's structure and ground state.", "The crystal's structure is within 0.1 Å of space group C2/m.", "With spin–orbit coupling a gap in r²SCAN+U is usually too narrow, so it needn't be nearer the real one than the gap without.", "The magnetic orders were compared without spin–orbit coupling, which is strong on Ir, and can change which is lowest.", "r²SCAN+U can choose the wrong magnetic order, or give one to a crystal that really has none."], "caution": "Some of these results are doubtful; see the notes after them.", "structure": {"cell": {"a": 5.537, "b": 5.543, "c": 5.561, "alpha": 60.83, "beta": 60.2, "gamma": 60.16}, "sites": [["Sr", "1a", 0, 0, 0], ["Sr", "1a", 0.5004, 0.4941, 0.5048], ["Ni", "1a", 0.2497, 0.2453, 0.2543], ["Ir", "1a", 0.7504, 0.746, 0.7533], ["O", "1a", 0.0224, 0.4798, 0.9661], ["O", "1a", 0.471, 0.0178, 0.547], ["O", "1a", 0.5072, 0.9354, 0.05], ["O", "1a", 0.5417, 0.4705, 0.9613], ["O", "1a", 0.9647, 0.0182, 0.5382], ["O", "1a", 0.9933, 0.5645, 0.4502]], "relaxed_in": "r²SCAN+U (U = 2.4 eV on Ni)", "starting_structure": "a calculated one from the Materials Project"}, "values": {"conductivity_W_per_m_K": null}, "ground_state": {"method": "r²SCAN+U", "program": "our DFT code", "energy_above_hull_meV_per_atom": 0, "magnetic_order": "antiferromagnetic"}, "notes_on_the_results": {"notes": ["No conductivity was calculated, since the Boltzmann equation needs every phonon to be real.", "There are imaginary modes at 1 of the 8 wavevectors that were calculated. The lowest calculated mode is 48i cm⁻¹ at q = (0, 1/2, 1/2). It has 58% of its kinetic energy on O and 42% on Sr. O moves furthest. So the crystal would distort at 0 K, unless zero-point motion prevents it. Heat can make such a structure stable, which harmonic phonons can't show.", "The remaining notes are on the crystal's structure and ground state.", "The crystal's relaxation began in space group I4/m with 10 atoms in the primitive cell, and didn't keep that symmetry.", "The crystal has moments on Ir, which has no U, and in our tests on such compounds the gap in r²SCAN+U was typically a third of HSE06's."]}, "run_times": {"this_property": ["Our DFT code, r²SCAN+U single point, 280 runs (spin-polarised): from 73 s (20 atoms, 256 k-points) to 8.4 min (40 atoms, 128 k-points) on 16 vCPUs, summing to 16 h.", "Our DFT code, PBEsol+U single point (20 atoms, 32 k-points, spin-polarised): 61 s on 4 vCPUs (AMD EPYC).", "Our DFT code, PBEsol+U single point, 2 runs (20 atoms, spin-polarised): 34 s (192 k-points) and 36 s (168 k-points) on 16 vCPUs (AMD EPYC).", "Our DFT code, PBEsol+U relaxation (20 atoms, 90 k-points, spin-polarised, 5 steps): 42 s on 16 vCPUs (AMD EPYC).", "Our DFT code, PBEsol+U single point with band energies, 2 runs (20 atoms, 168 k-points, spin-polarised): 55 s (bands at 67 k-points) and 69 s (bands at 284 k-points) on 16 vCPUs (AMD EPYC).", "Our DFT code, PBEsol+U DFPT permittivity and Born charges with their ground state (20 atoms, 168 k-points, 384-point k-mesh for the field's response in a reduced basis, spin-polarised): 12 min on 32 vCPUs (AMD EPYC).", "phonopy, phonon spectrum and thermal properties from given force constants (10 atoms): 5 s on 4 vCPUs (AMD EPYC).", "phonopy, phonon density of states from given force constants (10 atoms): 4 s on 4 vCPUs (AMD EPYC).", "Together these used 264 vCPU-hours."]}}